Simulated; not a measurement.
{"formula": "MnFe2Pd9", "space_group": "P4/mmm", "property": "relaxed structure and formation energy", "method": {"name": "r²SCAN", "program": "dft", "known_error": "On magnetic metals in our tests, it missed measured formation enthalpies by 0.08 eV per atom and volumes by 2% on average. Its competing phases and elements may have used any of our builds. Put on one zero, their energies agreed within 0.13 meV per atom in nine of ten, but about one magnetic run in fifty ended in another state."}, "notes": ["A learned potential took the relaxation's first steps, and DFT finished it. No distortion of lower symmetry was looked for, except any that an order of spins or orbitals brings, so the crystal may be unstable against one.", "The hull is built from a list of measured and predicted phases of these elements, in the same method. Most of those were relaxed by a learned potential and then loosely by DFT, which in a few left the potential's cell as it was.", "In our tests the cohesive energies of 22 transition metals missed by 0.4 eV per atom on average, and a compound carries its elements' errors in proportion.", "The states at the Fermi level are averaged over about 0.1 eV.", "A label such as Pd1 counts that element's sites, in the structure's order.", "Our list of phases has no other structure of this formula, so none was compared.", "r²SCAN puts the magnetic metals Cr, Fe and Co too low in energy beside many of their compounds, so one that has been made can seem unstable, most of all where that element is among its competing phases. In our tests, the formation energies of CoSb, Co₂P, Zr₂Co, HfCo₂, FeGe, FeSi and Cr₃Si lay about 0.1 to 0.2 eV per atom above measured ones, but those of Pt's alloys with Cr or Fe (CrPt₃, FePt, FePt₃ and Fe₃Pt) lay about as far below.", "r²SCAN can give a metal moments that are too large, or that the real one lacks, and can choose the wrong order."], "values": {"formation_energy_eV_per_atom": -0.231, "energy_above_hull_meV_per_atom": 1, "cohesive_energy_eV_per_atom": 4.35, "band_gap_eV": 0.0, "states_at_fermi_level_per_eV_per_atom": 0.59, "unenhanced_sommerfeld_coefficient_mJ_per_K2_per_mol_of_atoms": 1.39, "density_g_per_cm3": 10.72, "volume_Å3_per_atom": 14.52, "magnetic_order": "ferromagnetic", "kind_of_order_is_decided_in_this_method": true, "net_moment_μB_per_formula_unit": 13.77, "dimensions_of_bonding": 3, "is_polar": false, "nearest_neighbours_Å": {"Fe–Pd": 2.7, "Pd–Pd": 2.72, "Mn–Pd": 2.74}, "neighbours": {"Mn": "12 Pd (4 at 2.74 and 8 at 2.77 Å) [cuboctahedron]", "Fe": "12 Pd (4 at 2.70 and 8 at 2.74 Å) [cuboctahedron]", "Pd1": "4 Mn at 2.74 Å and 8 Pd at 2.77 Å [cuboctahedron]", "Pd2": "8 Pd (4 at 2.72 and 4 at 2.74 Å) and 4 Fe at 2.74 Å [cuboctahedron]", "Pd3": "8 Pd at 2.72 Å and 4 Fe at 2.74 Å [cuboctahedron]", "Pd4": "2 Fe at 2.70 Å, 8 Pd (2 at 2.72, 4 at 2.74 and 2 at 2.77 Å) and 2 Mn at 2.77 Å [cuboctahedron]"}, "shortest_distances_of_other_pairs_Å": {"Mn–Fe": 3.87, "Mn–Mn": 3.87, "Fe–Fe": 3.87}, "lowest_mixture_of_other_formulas": [{"formula": "Fe2Pd7", "space_group": "Fmmm", "share_of_atoms": 0.75, "formation_energy_eV_per_atom": -0.157, "structure_is_by_analogy": true}, {"formula": "MnPd2", "space_group": "Pnma", "share_of_atoms": 0.25, "formation_energy_eV_per_atom": -0.454, "structure_is_from": "the Materials Project"}], "energy_above_that_mixture_meV_per_atom": 1}, "structure": {"cell": {"a": 3.871, "c": 11.627}, "sites": [["Mn", "1a", 0, 0, 0], ["Fe", "2g", 0, 0, 0.3327], ["Pd", "1c", 0.5, 0.5, 0], ["Pd", "2e", 0, 0.5, 0.5], ["Pd", "2h", 0.5, 0.5, 0.3353], ["Pd", "4i", 0, 0.5, 0.1708]], "relaxed_in": "r²SCAN", "before_relaxation": {"source": "a calculated one from the Alexandria database", "space_group": "P4/mmm", "cell": {"a": 3.9, "c": 11.705}, "sites": [["Mn", "1a", 0, 0, 0], ["Fe", "2g", 0, 0, 0.3328], ["Pd", "1c", 0.5, 0.5, 0], ["Pd", "2e", 0, 0.5, 0.5], ["Pd", "2h", 0.5, 0.5, 0.335], ["Pd", "4i", 0, 0.5, 0.1699]]}}, "notes_on_the_results": {"notes": ["The formation energy is relative to antiferromagnetic δ-Mn (lower in r²SCAN than its usual form), ferromagnetic bcc Fe and fcc Pd (ferromagnetic in r²SCAN, unlike the real metal; the moments lower that metal by about 10 meV per Pd atom).", "The relaxed crystal is itself among the listed phases, one from Alexandria."]}, "run_times": {"relaxation_and_ground_state": ["The learned potential PET-OMat, first guess at the structure, which DFT may not use (12 atoms): 10 s on 4 vCPUs (AMD EPYC).", "r²SCAN single point, 5 runs (12 atoms, spin-polarised): from 16 s (50 k-points) to 34 s (392 k-points, light settings) on 4 vCPUs (AMD EPYC), summing to 2.2 min.", "r²SCAN single point, 13 runs (spin-polarised): from 10 s (24 atoms, 128 k-points, light settings) to 86 s (48 atoms, 98 k-points, light settings) on 16 vCPUs (AMD EPYC), summing to 5.1 min.", "r²SCAN relaxation, 2 runs (spin-polarised): 15 s (12 atoms, 256 k-points, 5 steps) and 33 s (24 atoms, 128 k-points, 4 steps) on 16 vCPUs (AMD EPYC).", "r²SCAN relaxation (24 atoms, 128 k-points, spin-polarised, 6 steps): 9.8 min on 16 vCPUs (AMD EPYC).", "r²SCAN single point, 2 runs (24 atoms, 324 k-points, spin-polarised): 5.5 to 6.3 min each on 16 vCPUs (AMD EPYC).", "r²SCAN single point with band energies (12 atoms, 486 k-points, bands at 126 k-points, spin-polarised): 28 s on 16 vCPUs (AMD EPYC).", "Together these used 7.6 vCPU-hours."]}}